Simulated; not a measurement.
{"series": "A free film of ZrO2 with faces that come from the fluorite cube's {111}, 5 layers of cations thick, at +3% biaxial strain, bare", "what_changes": "the phase and its face", "about": "These values are gathered from the members' own records, and the series may have further members that aren't given here. A pair of members is compared in the methods that have both. The methods disagree on it if two put it in opposite orders, each by more than any stated margin, and it's otherwise too close to tell if one is within that margin. Signs are counted likewise. A percentage is null where the mean size is within the margin. Agreement between methods doesn't show that they're right.", "quantities": [{"quantity": "the mean surface energy of its two faces, in J/m²", "methods_and_checks": ["Single points, in VASP unless another code is named, on r²SCAN+rVV10 structures that the learned potential PET-MAD searched, at 0 K with static nuclei. One-shot HSE06 is HSE06's energy and levels on r²SCAN+rVV10's orbitals, without self-consistency. r²SCAN+rVV10's bare surface energies, as means over Wulff shapes, against 17 measured on oxides, nearly all by calorimetry on powders: 28% off on average (our mark is 25%), and 7 are too large in size; the changes between them are 79% off (mark 50%), and 37 of 49 go the right way. This missed our marks. The measurements disagree too: monoclinic ZrO2 has 3.45 J/m² by its heat of solution (Radha et al., 2009), and 1.93 by that of adsorbing water (Drazin and Castro, 2015). r²SCAN+rVV10's shifts of the outer atoms, against 18 from diffraction on TiO2, Al2O3, MgO and ZnO: 64% off on average (our mark is 40%), and 12 are too large in size; 16 of 18 have the right sign. This missed our marks. A search with twice the effort, from another seed, found a lower form, by over 0.02 J/m², in 0 of 40 bare films that keep their phase. The largest gain was 0.00 J/m², or 0% of their mean surface energy. The records give the forms so found, but a film with no such start may have missed as much."], "members": [{"member": "antipolar orthorhombic (Pbca), (211)", "note": "A film that we count as having left this phase is 0.10 J/m² lower in r²SCAN+rVV10. It may be partway to the monoclinic (P2₁/c) phase, whose crystal, turned and evenly strained, fits its middle better than its own does: the atoms are a root-mean-square 0.26 Å off, against 0.38.", "r²SCAN+rVV10": 1.532, "r²SCAN": 1.309, "PBEsol": 1.197, "LDA": 1.383, "one-shot HSE06": 1.173}, {"member": "cubic (Fm-3m), (111)", "note": "It keeps its phase only while its symmetry is held.", "r²SCAN+rVV10": 1.509, "r²SCAN": 1.281, "PBEsol": 1.256, "LDA": 1.492, "one-shot HSE06": 1.228}, {"member": "cubic P-43m (the rhombohedral R3m phase before any strain), (111)", "note": "It keeps its phase only while its symmetry is held.", "r²SCAN+rVV10": 1.601, "r²SCAN": 1.379, "PBEsol": 1.34, "LDA": 1.57, "one-shot HSE06": 1.315}, {"member": "monoclinic (P2₁/c), (-111)", "r²SCAN+rVV10": 1.461, "r²SCAN": 1.256, "PBEsol": 1.196, "LDA": 1.398, "one-shot HSE06": 1.177}, {"member": "monoclinic (P2₁/c), (111)", "r²SCAN+rVV10": 1.642, "r²SCAN": 1.431, "PBEsol": 1.363, "LDA": 1.591, "one-shot HSE06": 1.335}, {"member": "polar orthorhombic (Pca2₁), (111)", "note": "Its faces have over 11 μC/cm² of uncancelled charge."}, {"member": "tetragonal (P4₂/nmc), (101)", "note": "A film that we count as having left this phase is 0.02 J/m² lower in r²SCAN+rVV10.", "r²SCAN+rVV10": 1.566, "r²SCAN": 1.34, "PBEsol": 1.268, "LDA": 1.49, "one-shot HSE06": 1.234}], "agreement": {"margin": 0.02, "all methods": {"on_each_member's_sign": {"agree": 6, "disagree": 0}, "on_each_pair's_order": {"agree": 11, "disagree": 1, "too_close_to_tell": 3}}, "r²SCAN against r²SCAN+rVV10": {"on_each_member's_sign": {"agree": 6, "disagree": 0}, "on_each_pair's_order": {"agree": 15, "disagree": 0}, "mean_difference": -0.219, "mean_absolute_difference_as_percent_of_the_mean_size": 14.1, "mean_absolute_difference_in_changes_between_members_as_percent_of_their_mean_size": 13.3}, "PBEsol against r²SCAN+rVV10": {"on_each_member's_sign": {"agree": 6, "disagree": 0}, "on_each_pair's_order": {"agree": 12, "disagree": 1, "too_close_to_tell": 2}, "mean_difference": -0.282, "mean_absolute_difference_as_percent_of_the_mean_size": 18.2, "mean_absolute_difference_in_changes_between_members_as_percent_of_their_mean_size": 44.0}, "LDA against r²SCAN+rVV10": {"on_each_member's_sign": {"agree": 6, "disagree": 0}, "on_each_pair's_order": {"agree": 12, "disagree": 1, "too_close_to_tell": 2}, "mean_difference": -0.0645, "mean_absolute_difference_as_percent_of_the_mean_size": 4.2, "mean_absolute_difference_in_changes_between_members_as_percent_of_their_mean_size": 66.4}, "one-shot HSE06 against r²SCAN+rVV10": {"on_each_member's_sign": {"agree": 6, "disagree": 0}, "on_each_pair's_order": {"agree": 11, "disagree": 1, "too_close_to_tell": 3}, "mean_difference": -0.308, "mean_absolute_difference_as_percent_of_the_mean_size": 19.9, "mean_absolute_difference_in_changes_between_members_as_percent_of_their_mean_size": 45.7}}}, {"quantity": "the film's energy over the compound's usual crystal, in meV per cation", "methods_and_checks": ["Single points, in VASP unless another code is named, on r²SCAN+rVV10 structures that the learned potential PET-MAD searched, at 0 K with static nuclei. One-shot HSE06 is HSE06's energy and levels on r²SCAN+rVV10's orbitals, without self-consistency. r²SCAN+rVV10's bare surface energies, as means over Wulff shapes, against 17 measured on oxides, nearly all by calorimetry on powders: 28% off on average (our mark is 25%), and 7 are too large in size; the changes between them are 79% off (mark 50%), and 37 of 49 go the right way. This missed our marks. The measurements disagree too: monoclinic ZrO2 has 3.45 J/m² by its heat of solution (Radha et al., 2009), and 1.93 by that of adsorbing water (Drazin and Castro, 2015). r²SCAN+rVV10's shifts of the outer atoms, against 18 from diffraction on TiO2, Al2O3, MgO and ZnO: 64% off on average (our mark is 40%), and 12 are too large in size; 16 of 18 have the right sign. This missed our marks. A search with twice the effort, from another seed, found a lower form, by over 0.02 J/m², in 0 of 40 bare films that keep their phase. The largest gain was 0.00 J/m², or 0% of their mean surface energy. The records give the forms so found, but a film with no such start may have missed as much."], "members": [{"member": "antipolar orthorhombic (Pbca), (211)", "note": "A film that we count as having left this phase is 0.10 J/m² lower in r²SCAN+rVV10. It may be partway to the monoclinic (P2₁/c) phase, whose crystal, turned and evenly strained, fits its middle better than its own does: the atoms are a root-mean-square 0.26 Å off, against 0.38.", "r²SCAN+rVV10": 551.3, "r²SCAN": 492.1, "PBEsol": 476.7, "LDA": 551.3, "one-shot HSE06": 481.0}, {"member": "cubic (Fm-3m), (111)", "note": "It keeps its phase only while its symmetry is held.", "r²SCAN+rVV10": 638.6, "r²SCAN": 593.7, "PBEsol": 575.7, "LDA": 624.6, "one-shot HSE06": 600.6}, {"member": "cubic P-43m (the rhombohedral R3m phase before any strain), (111)", "note": "It keeps its phase only while its symmetry is held.", "r²SCAN+rVV10": 615.8, "r²SCAN": 564.9, "PBEsol": 556.0, "LDA": 618.1, "one-shot HSE06": 574.0}, {"member": "monoclinic (P2₁/c), (-111)", "r²SCAN+rVV10": 498.7, "r²SCAN": 426.1, "PBEsol": 430.4, "LDA": 526.4, "one-shot HSE06": 415.9}, {"member": "monoclinic (P2₁/c), (111)", "r²SCAN+rVV10": 593.8, "r²SCAN": 513.1, "PBEsol": 504.5, "LDA": 609.2, "one-shot HSE06": 491.3}, {"member": "polar orthorhombic (Pca2₁), (111)", "note": "Its faces have over 11 μC/cm² of uncancelled charge.", "r²SCAN+rVV10": 576.3, "r²SCAN": 515.4, "PBEsol": 509.1, "LDA": 584.9, "one-shot HSE06": 507.2}, {"member": "tetragonal (P4₂/nmc), (101)", "note": "A film that we count as having left this phase is 0.02 J/m² lower in r²SCAN+rVV10.", "r²SCAN+rVV10": 572.4, "r²SCAN": 513.9, "PBEsol": 505.7, "LDA": 576.9, "one-shot HSE06": 508.2}], "agreement": {"margin": 3.0, "all methods": {"on_each_member's_sign": {"agree": 7, "disagree": 0}, "on_each_pair's_order": {"agree": 18, "disagree": 2, "too_close_to_tell": 1}}, "r²SCAN against r²SCAN+rVV10": {"on_each_member's_sign": {"agree": 7, "disagree": 0}, "on_each_pair's_order": {"agree": 18, "disagree": 0, "too_close_to_tell": 3}, "mean_difference": -61.1, "mean_absolute_difference_as_percent_of_the_mean_size": 10.6, "mean_absolute_difference_in_changes_between_members_as_percent_of_their_mean_size": 26.9}, "PBEsol against r²SCAN+rVV10": {"on_each_member's_sign": {"agree": 7, "disagree": 0}, "on_each_pair's_order": {"agree": 19, "disagree": 1, "too_close_to_tell": 1}, "mean_difference": -69.8, "mean_absolute_difference_as_percent_of_the_mean_size": 12.1, "mean_absolute_difference_in_changes_between_members_as_percent_of_their_mean_size": 19.9}, "LDA against r²SCAN+rVV10": {"on_each_member's_sign": {"agree": 7, "disagree": 0}, "on_each_pair's_order": {"agree": 21, "disagree": 0}, "mean_difference": 6.36, "mean_absolute_difference_as_percent_of_the_mean_size": 1.8, "mean_absolute_difference_in_changes_between_members_as_percent_of_their_mean_size": 28.5}, "one-shot HSE06 against r²SCAN+rVV10": {"on_each_member's_sign": {"agree": 7, "disagree": 0}, "on_each_pair's_order": {"agree": 18, "disagree": 2, "too_close_to_tell": 1}, "mean_difference": -67.0, "mean_absolute_difference_as_percent_of_the_mean_size": 11.6, "mean_absolute_difference_in_changes_between_members_as_percent_of_their_mean_size": 49.4}}}, {"quantity": "the film's gap, in eV", "methods_and_checks": ["Single points, in VASP unless another code is named, on r²SCAN+rVV10 structures that the learned potential PET-MAD searched, at 0 K with static nuclei. One-shot HSE06 is HSE06's energy and levels on r²SCAN+rVV10's orbitals, without self-consistency. The crystals' ionisation energies in HSE06, one-shot or self-consistent, against 9 from photoemission on oxides and GaN: 7% off on average (our mark is 10%), and 3 are too large in size; the changes between them are 71% off (mark 50%), and 24 of 27 go the right way. This missed our marks. A search with twice the effort, from another seed, found a lower form, by over 0.02 J/m², in 0 of 40 bare films that keep their phase. The largest gain was 0.00 J/m², or 0% of their mean surface energy. The records give the forms so found, but a film with no such start may have missed as much. One-shot gaps are wider than self-consistent ones by 10% in TiO2, 32% in CeO2, and within 5% of them in our other compounds that had both."], "members": [{"member": "antipolar orthorhombic (Pbca), (211)", "note": "A film that we count as having left this phase is 0.10 J/m² lower in r²SCAN+rVV10. It may be partway to the monoclinic (P2₁/c) phase, whose crystal, turned and evenly strained, fits its middle better than its own does: the atoms are a root-mean-square 0.26 Å off, against 0.38.", "r²SCAN+rVV10": 4.28, "one-shot HSE06": 5.48}, {"member": "cubic (Fm-3m), (111)", "note": "It keeps its phase only while its symmetry is held.", "r²SCAN+rVV10": 3.94, "one-shot HSE06": 5.14}, {"member": "cubic P-43m (the rhombohedral R3m phase before any strain), (111)", "note": "It keeps its phase only while its symmetry is held.", "r²SCAN+rVV10": 3.86, "one-shot HSE06": 5.14}, {"member": "monoclinic (P2₁/c), (-111)", "r²SCAN+rVV10": 3.99, "one-shot HSE06": 5.18}, {"member": "monoclinic (P2₁/c), (111)", "r²SCAN+rVV10": 4.19, "one-shot HSE06": 5.41}, {"member": "polar orthorhombic (Pca2₁), (111)", "note": "Its faces have over 11 μC/cm² of uncancelled charge.", "r²SCAN+rVV10": 3.72, "one-shot HSE06": 4.92}, {"member": "tetragonal (P4₂/nmc), (101)", "note": "A film that we count as having left this phase is 0.02 J/m² lower in r²SCAN+rVV10.", "r²SCAN+rVV10": 4.21, "one-shot HSE06": 5.41}], "agreement": {"margin": 0.05, "one-shot HSE06 against r²SCAN+rVV10": {"on_each_member's_sign": {"agree": 7, "disagree": 0}, "on_each_pair's_order": {"agree": 17, "disagree": 0, "too_close_to_tell": 4}, "mean_difference": 1.21, "mean_absolute_difference_as_percent_of_the_mean_size": 30.1, "mean_absolute_difference_in_changes_between_members_as_percent_of_their_mean_size": 11.8}}}, {"quantity": "the crystal's ionisation energy through the film's faces, as their mean, in eV", "methods_and_checks": ["Single points, in VASP unless another code is named, on r²SCAN+rVV10 structures that the learned potential PET-MAD searched, at 0 K with static nuclei. One-shot HSE06 is HSE06's energy and levels on r²SCAN+rVV10's orbitals, without self-consistency. The crystals' ionisation energies in HSE06, one-shot or self-consistent, against 9 from photoemission on oxides and GaN: 7% off on average (our mark is 10%), and 3 are too large in size; the changes between them are 71% off (mark 50%), and 24 of 27 go the right way. This missed our marks. A search with twice the effort, from another seed, found a lower form, by over 0.02 J/m², in 0 of 40 bare films that keep their phase. The largest gain was 0.00 J/m², or 0% of their mean surface energy. The records give the forms so found, but a film with no such start may have missed as much. One-shot gaps are wider than self-consistent ones by 10% in TiO2, 32% in CeO2, and within 5% of them in our other compounds that had both."], "members": [{"member": "antipolar orthorhombic (Pbca), (211)", "note": "A film that we count as having left this phase is 0.10 J/m² lower in r²SCAN+rVV10. It may be partway to the monoclinic (P2₁/c) phase, whose crystal, turned and evenly strained, fits its middle better than its own does: the atoms are a root-mean-square 0.26 Å off, against 0.38.", "r²SCAN+rVV10": 6.81, "one-shot HSE06": 7.55}, {"member": "cubic (Fm-3m), (111)", "note": "It keeps its phase only while its symmetry is held.", "r²SCAN+rVV10": 6.93, "one-shot HSE06": 7.62}, {"member": "cubic P-43m (the rhombohedral R3m phase before any strain), (111)", "note": "It keeps its phase only while its symmetry is held.", "r²SCAN+rVV10": 7.33, "one-shot HSE06": 8.04}, {"member": "monoclinic (P2₁/c), (-111)", "r²SCAN+rVV10": 7.0, "one-shot HSE06": 7.72}, {"member": "monoclinic (P2₁/c), (111)", "r²SCAN+rVV10": 7.02, "one-shot HSE06": 7.74}, {"member": "polar orthorhombic (Pca2₁), (111)", "note": "Its faces have over 11 μC/cm² of uncancelled charge."}, {"member": "tetragonal (P4₂/nmc), (101)", "note": "A film that we count as having left this phase is 0.02 J/m² lower in r²SCAN+rVV10.", "r²SCAN+rVV10": 7.33, "one-shot HSE06": 8.04}], "agreement": {"margin": 0.05, "one-shot HSE06 against r²SCAN+rVV10": {"on_each_member's_sign": {"agree": 6, "disagree": 0}, "on_each_pair's_order": {"agree": 13, "disagree": 0, "too_close_to_tell": 2}, "mean_difference": 0.715, "mean_absolute_difference_as_percent_of_the_mean_size": 10.1, "mean_absolute_difference_in_changes_between_members_as_percent_of_their_mean_size": 7.6}}}, {"quantity": "the mean surface stress, in N/m", "methods_and_checks": ["Single points, in VASP unless another code is named, on r²SCAN+rVV10 structures that the learned potential PET-MAD searched, at 0 K with static nuclei. One-shot HSE06 is HSE06's energy and levels on r²SCAN+rVV10's orbitals, without self-consistency. It hasn't been checked against measurements. A search with twice the effort, from another seed, found a lower form, by over 0.02 J/m², in 0 of 40 bare films that keep their phase. The largest gain was 0.00 J/m², or 0% of their mean surface energy. The records give the forms so found, but a film with no such start may have missed as much."], "members": [{"member": "antipolar orthorhombic (Pbca), (211)", "note": "A film that we count as having left this phase is 0.10 J/m² lower in r²SCAN+rVV10. It may be partway to the monoclinic (P2₁/c) phase, whose crystal, turned and evenly strained, fits its middle better than its own does: the atoms are a root-mean-square 0.26 Å off, against 0.38.", "r²SCAN+rVV10": -1.83}, {"member": "cubic (Fm-3m), (111)", "note": "It keeps its phase only while its symmetry is held.", "r²SCAN+rVV10": 5.26}, {"member": "cubic P-43m (the rhombohedral R3m phase before any strain), (111)", "note": "It keeps its phase only while its symmetry is held.", "r²SCAN+rVV10": 4.8}, {"member": "monoclinic (P2₁/c), (-111)", "r²SCAN+rVV10": 3.16}, {"member": "monoclinic (P2₁/c), (111)", "r²SCAN+rVV10": 2.36}, {"member": "polar orthorhombic (Pca2₁), (111)", "note": "Its faces have over 11 μC/cm² of uncancelled charge."}, {"member": "tetragonal (P4₂/nmc), (101)", "note": "A film that we count as having left this phase is 0.02 J/m² lower in r²SCAN+rVV10.", "r²SCAN+rVV10": 2.19}]}, {"quantity": "the vacuum's level beside the polarisation's negative face, over that beside its positive one, in eV", "methods_and_checks": ["Single points, in VASP unless another code is named, on r²SCAN+rVV10 structures that the learned potential PET-MAD searched, at 0 K with static nuclei. One-shot HSE06 is HSE06's energy and levels on r²SCAN+rVV10's orbitals, without self-consistency. It hasn't been checked against measurements. A search with twice the effort, from another seed, found a lower form, by over 0.02 J/m², in 0 of 40 bare films that keep their phase. The largest gain was 0.00 J/m², or 0% of their mean surface energy. The records give the forms so found, but a film with no such start may have missed as much."], "members": [{"member": "cubic P-43m (the rhombohedral R3m phase before any strain), (111)", "note": "It keeps its phase only while its symmetry is held.", "r²SCAN+rVV10": -0.09, "r²SCAN": -0.09, "PBEsol": -0.09, "LDA": -0.09}, {"member": "polar orthorhombic (Pca2₁), (111)", "note": "Its faces have over 11 μC/cm² of uncancelled charge.", "r²SCAN+rVV10": 0.38, "r²SCAN": 0.38, "PBEsol": 0.34, "LDA": 0.34}], "agreement": {"margin": 0.05, "all methods": {"on_each_member's_sign": {"agree": 2, "disagree": 0}, "on_each_pair's_order": {"agree": 1, "disagree": 0}}, "r²SCAN against r²SCAN+rVV10": {"on_each_member's_sign": {"agree": 2, "disagree": 0}, "on_each_pair's_order": {"agree": 1, "disagree": 0}, "mean_difference": 0.0, "mean_absolute_difference_as_percent_of_the_mean_size": 0.0, "mean_absolute_difference_in_changes_between_members_as_percent_of_their_mean_size": 0.0}, "PBEsol against r²SCAN+rVV10": {"on_each_member's_sign": {"agree": 2, "disagree": 0}, "on_each_pair's_order": {"agree": 1, "disagree": 0}, "mean_difference": -0.02, "mean_absolute_difference_as_percent_of_the_mean_size": 8.5, "mean_absolute_difference_in_changes_between_members_as_percent_of_their_mean_size": 8.5}, "LDA against r²SCAN+rVV10": {"on_each_member's_sign": {"agree": 2, "disagree": 0}, "on_each_pair's_order": {"agree": 1, "disagree": 0}, "mean_difference": -0.02, "mean_absolute_difference_as_percent_of_the_mean_size": 8.5, "mean_absolute_difference_in_changes_between_members_as_percent_of_their_mean_size": 8.5}}}]}